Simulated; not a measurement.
{"formula": "GeS", "space_group": "Pnma", "property": "the electronic and static permittivities, Born charges and optical vibrations at Γ", "method": {"name": "a repeat of the dielectric response, starting from the crystal as relaxed in r²SCAN+rVV10", "program": "VASP 6.6.1", "run_in": "r²SCAN+rVV10", "the_first_calculation_was_run_in": "r²SCAN+rVV10", "as_run": ["VASP calculated the response to a field from finite fields, and the vibrations at Γ from displacements in r²SCAN+rVV10, for the crystal as our DFT code relaxed it."], "by_quantity": ["birefringence: r²SCAN+rVV10, of the electrons alone, at long wavelengths; in size", "refractive index: r²SCAN+rVV10, of the electrons alone, at long wavelengths"], "the_first_calculation_in_general": "Perturbation theory gives the electronic permittivity and, except in most magnets, the Born charges. Where it can't take the ground state's functional, another stands in. Harmonic vibrations give the ions' part. Against measurements, r²SCAN's electronic permittivity was typically 5% off (HSE06's 2%), at worst 31% high or 66% low, and the top frequency 3%. Across 120 crystals, r²SCAN's static permittivity was typically 4% off below 20, and 21% above. Our DFT code gives the electrons' response and force constants. A repeat uses VASP. Our own scripts take slopes where runs give only forces or Berry phases, impose symmetry and sum rules, find the modes, and apply Gonze and Lee's formulas.", "caveats": ["VASP's response to a field is on a fixed k-mesh, and unlike our DFT code's has no test of its own error."]}, "notes": ["VASP calculated the response to a field from finite fields, and the vibrations at Γ from displacements in r²SCAN+rVV10, for the crystal as our DFT code relaxed it.", "VASP's response to a field is on a fixed k-mesh, and unlike our DFT code's has no test of its own error. We set its finite fields up to 2.5 times as strong as those from which VASP warns of tunnelling."], "values": {"electronic_permittivity": 10.66, "static_permittivity": 17.9, "refractive_index": 3.265, "birefringence": 0.122, "lowest_optical_vibration_at_Γ_in_cm⁻¹": 45, "highest_vibration_at_Γ_without_the_longitudinal_shift_in_cm⁻¹": 339, "highest_vibration_at_Γ_with_the_longitudinal_shift_in_cm⁻¹": 339}, "structure": {"cell": {"a": 10.574, "b": 3.604, "c": 4.424}, "sites": [["Ge", "4c", 0.1244, 0.25, 0.1302], ["S", "4c", 0.3476, 0.25, 0.9902]], "relaxed_in": "r²SCAN+rVV10", "starting_structure": "a measured one from the Crystallography Open Database"}, "notes_on_the_results": {"notes": ["Electronic permittivity ε∞, with the ions held: 10.65 along a, 11.07 along b and 10.27 along c, with a mean of 10.66. Well below the gap and above the vibrations, the mean gives a refractive index of 3.265, and the birefringence is 0.122. Light that passes straight through the layers has indices of 3.205 and 3.327, which differ by 0.122.", "Born charges in e, as means over directions: Ge +2.71 (principal values +2.27, +2.90 and +2.95), S −2.71 (principal values −3.50, −2.95 and −1.67).", "Static permittivity, with the ions free and the cell held: 17.2 along a, 20.1 along b and 16.3 along c, with a mean of 17.9. For a field straight across the layers it is 17.2. Of the 7.20 that the ions add to the mean, 3.02 comes from the vibration at 224 cm⁻¹ (kinetic energy 69% S and 31% Ge), 1.71 from that at 254 cm⁻¹ (70% S and 30% Ge) and 1.45 from that at 281 cm⁻¹ (74% S and 26% Ge). The lowest vibration that adds 0.1 or more is at 113 cm⁻¹ (74% Ge and 26% S), and adds 0.56. The polar vibrations' mean frequency, weighted by what each adds and taken over inverse squares, is 208 cm⁻¹.", "Optical vibrations at Γ, without the longitudinal shift, run from 45 to 339 cm⁻¹, and number 21. The lowest one's kinetic energy is 72% Ge and 28% S, and the highest one's 74% S and 26% Ge. With the field that a long polar wave brings, the polar vibrations reach 337 cm⁻¹ at most, so the highest frequency is still the 339 of one that isn't polar."]}, "run_times": {"this_calculation": ["VASP, r²SCAN+rVV10 finite-field permittivity and Born charges with their ground state (8 atoms, 189 k-points): 56 min on 16 vCPUs (Intel Xeon).", "VASP, r²SCAN+rVV10 forces in one displaced cell for Γ phonons, 8 runs (8 atoms, 120 k-points): 85 s to 2.5 min each on 16 vCPUs, summing to 16 min.", "Together these used 19 vCPU-hours."]}}